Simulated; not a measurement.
{"title": "On LaCl₃(10-10), one La atom takes 1 TMEDA", "sort": "ligand addition", "process": "A model of a step in thermal atomic layer etching. Materials and reagents are varied systematically, so this pair needn't be a known or workable etch.", "surface": "LaCl₃(10-10). The reacting atom is one of the top La atoms, chosen for its low coordination. It starts with 8 Cl as neighbours, of which no Cl is terminal.", "notation": "Each energy is that of its equation's right side less the left, so it's negative where energy is released. What isn't in square brackets is a gas. TMEDA is tetramethylethylenediamine.", "series": [{"series": "On chlorides, heavier halides and chlorinated surfaces, a metal atom takes 1 TMEDA", "what_changes": "the surface", "here": "LaCl₃(10-10)"}, {"series": "On LaCl₃(10-10), one La atom takes 1 of a neutral base", "what_changes": "the ligand", "here": "TMEDA"}], "method": {"slab": "The slab was cut from the crystal, at r²SCAN+rVV10's lattice, as a stoichiometric and nonpolar one whose ending the learned potential PET-MAD chose. Both its sides were relaxed in r²SCAN+rVV10 before its lowest atoms were held. For this record DFT relaxed all but the 24 held atoms of the slab's 96 (La₂₄Cl₇₂), in a periodic cell of 14.92 by 15.09 Å at 60° (1.96 nm²) that is 32.5 Å high.", "dft": "Plane-wave PAW DFT in our DFT code, with a cutoff of 570 eV (around which the plane waves fade out), the Γ point alone, Gaussian smearing of 0.02 eV and a dipole correction. Each gas is one molecule in a box, at the same cutoff. Structures were converged on r²SCAN+rVV10's own forces, to 0.03 eV/Å unless a doubt says otherwise, by our optimiser, in which a learned potential only chooses the next point. Each energy is then a single point with a search for lower electronic states, magnetic ones included. The values in HSE06-D3(BJ), rev-vdW-DF2, RPBE and ωB97M-V are such single points on r²SCAN+rVV10's structures, and not those methods' own minima or saddles. RPBE has no dispersion term, so can put a state that dispersion binds, as it does a large adsorbed molecule, far too high.", "search": "Each changed surface was searched with the potential PET-MAD-S 1.6, learned from r²SCAN without spin, with D3(BJ) added, in 144 to 480 relaxations from random starts, short hot dynamics, ligands placed anew and hops of anions. Only forms in which every ligand is whole and bonded to the reacting atom, and no other metal atom has moved by over 1.6 Å, were counted. Those counts include a deeper search, from new starts and with more moves of anions, for the surface without its La atom and 3 Cl. The vacancy was also searched without the limit on moves, which gained 0.1 eV at most. More starts were then made from these states' forms and their relatives' (with other ligands, or more or fewer, on this slab or a like one), and most were first relaxed and ranked with a second learned potential. Such a start led DFT to the given form of [the surface with 1 TMEDA on its La atom]. This record's counts and times leave out that ranking, and the starts that weren't kept. Molecules' shapes and spins were searched with the learned potential OrbMol-v2. DFT relaxed the lowest one or few of each, and its own lowest is given. A lower form may exist.", "crystal": "The bulk crystal is LaCl₃ in the space group P6_3/m, relaxed in r²SCAN+rVV10, with a 4×4×5 mesh of k-points."}, "known_errors": ["This sort of step hasn't been checked against measurements on surfaces.", "A search with twice the effort and another seed led DFT to a form of one of the changed surfaces over 0.1 eV lower in 11 of 46 repeated cases (by up to 1.33 eV). Those repeats were made without any deeper search. On halides, slabs with 1.5 to 2.1 times the atoms changed 12 cases' energies by 0.076 eV on average (2.1% of their mean size), and by at most 0.22. VASP, on the same structures and where it found the same total moments, changed 26 cases' energies by 0.035 eV on average (1.3% of their mean size), and by at most 0.18. A finer k-mesh changed 24 cases' energies by 0.007 eV on average (0.2% of their mean size), and by at most 0.08.", "With two or more ligands on the atom, one search alone can miss a far lower form. ", "Molecules and crystals passed our check of the changes between like cases, against measured or tabulated enthalpies, which include the vibrations that these energies lack. r²SCAN+rVV10's mean errors, with their shares of the enthalpies' mean size, were 0.17 eV (5%) for 19 sublimations of halides, 0.10 eV (9%) for 13 gaseous dimers and adducts, 0.31 eV (33%) for 9 gas reactions that each exchange two to four F for Cl (half of it from InF₃ alone) and 0.33 eV (35%) for 4 reactions that form gaseous acetylacetonates. In the first two groups its values mostly lie above the enthalpies. On r²SCAN+rVV10's structures the four shares were 4, 8, 50 and 52% in HSE06-D3(BJ); 11, 10, 39 and 46% in rev-vdW-DF2; 43, 42, 41 and 53% in RPBE; 4, 5, 35 and 24% in ωB97M-V.", "Energies are electronic ones, extrapolated to no smearing, with no zero-point, thermal or entropy terms and no spin–orbit coupling. They hold for this slab and coverage, and the slab's size wasn't varied for this case.", "These are differences between minima. No barrier was calculated, nor any decomposition of the ligands, and each gas is the one written molecule, though some would condense or form larger ones."], "values": [{"quantity": "energy to take up the last ligand", "definition": "[the starting surface] + TMEDA → [the surface with 1 TMEDA on its La atom]", "eV": {"r²SCAN+rVV10": -1.26, "HSE06-D3(BJ)": -1.3, "rev-vdW-DF2": -1.13, "RPBE": 0.37, "ωB97M-V": -1.49}, "agreement": "The 4 methods with dispersion agree on the sign, and span 0.36 eV, or 29% of r²SCAN+rVV10's value. RPBE, without dispersion, has the opposite sign to r²SCAN+rVV10."}, {"quantity": "energy for the atom to leave with its ligands", "definition": "[the surface with 1 TMEDA on its La atom] → [the surface without its La atom and 3 Cl] + LaCl₃(TMEDA)", "eV": {"r²SCAN+rVV10": 3.96, "HSE06-D3(BJ)": 4.18, "rev-vdW-DF2": 3.56, "RPBE": 0.51, "ωB97M-V": 4.6}, "agreement": "The 4 methods with dispersion agree on the sign, and span 1.04 eV, or 26% of r²SCAN+rVV10's value. RPBE, without dispersion, has the same sign as r²SCAN+rVV10."}, {"quantity": "energy for the atom to leave as its plain halide", "definition": "[the starting surface] → [the surface without its La atom and 3 Cl] + LaCl₃", "eV": {"r²SCAN+rVV10": 4.93, "HSE06-D3(BJ)": 5.1, "rev-vdW-DF2": 4.51, "RPBE": 2.21, "ωB97M-V": 5.44}, "agreement": "The 4 methods with dispersion agree on the sign, and span 0.93 eV, or 19% of r²SCAN+rVV10's value. RPBE, without dispersion, has the same sign as r²SCAN+rVV10."}, {"quantity": "energy of the whole removal from this site", "definition": "[the starting surface] + TMEDA → [the surface without its La atom and 3 Cl] + LaCl₃(TMEDA)", "eV": {"r²SCAN+rVV10": 2.71, "HSE06-D3(BJ)": 2.88, "rev-vdW-DF2": 2.43, "RPBE": 0.87, "ωB97M-V": 3.11}, "agreement": "The 4 methods with dispersion agree on the sign, and span 0.68 eV, or 25% of r²SCAN+rVV10's value. RPBE, without dispersion, has the same sign as r²SCAN+rVV10."}, {"quantity": "energy of the whole removal from the bulk crystal", "definition": "[one La atom's share of the bulk crystal] + TMEDA → LaCl₃(TMEDA)", "eV": {"r²SCAN+rVV10": 1.27, "HSE06-D3(BJ)": 1.43, "rev-vdW-DF2": 1.11, "RPBE": 0.16, "ωB97M-V": 1.47}, "agreement": "The 4 methods with dispersion agree on the sign, and span 0.36 eV, or 28% of r²SCAN+rVV10's value. RPBE, without dispersion, has the same sign as r²SCAN+rVV10."}], "states": {"about": "All of these are r²SCAN+rVV10's, unless a key names another method. An atom's number is its place in the cell, and a bonded neighbour is any atom within about 1.3 times the sum of the covalent radii. A slab's gap and edges are those of the whole thin slab at its k-points, surface states and underside included, so they aren't the material's own. Where a molecule has no bound empty level, its LUMO is a state of its box. The dipole is the whole cell's, and is positive where its positive end is on top. Numbers differ from state to state. Positions are those of the reacting atom, its ligands and their bonded neighbours, or of the atoms around a vacancy, with the vacuum along +z.", "each": [{"state": "the starting surface", "formula": "La₂₄Cl₇₂", "bonded_neighbours_Å": {"La22": "8 Cl at 2.87 to 3.00"}, "bonds_that_tie_it_to_the_surface_Å": {"La22": [2.87, 2.87, 2.89, 2.93, 2.95, 2.95, 3.0, 3.0]}, "bader_charges_e": {"La22": 2.14}, "gap_eV": {"r²SCAN+rVV10": 4.34, "HSE06-D3(BJ)": 5.71}, "band_edges_from_the_vacuum_eV": {"r²SCAN+rVV10": {"highest_filled": -8.01, "lowest_empty": -3.68}, "HSE06-D3(BJ)": {"highest_filled": -8.57, "lowest_empty": -2.87}}, "dipole_e_Å": -0.01, "positions_Å": "La22 11.19 1.09 16.20; Cl56 10.42 -1.09 14.37; Cl57 13.23 -1.09 16.48; Cl65 12.98 1.09 13.88; Cl75 10.42 3.28 14.37; Cl76 13.23 3.28 16.48; Cl77 8.31 1.09 15.90; Cl85 10.32 -1.09 17.85; Cl89 10.31 3.28 17.85"}, {"state": "the surface with 1 TMEDA on its La atom", "formula": "La₂₄C₆H₁₆N₂Cl₇₂", "other_starts_relaxed_by_dft_lie_higher_by_eV": [0.06, 0.07, 0.28], "bonded_neighbours_Å": {"La22": "8 Cl at 2.84 to 3.08, N102 3.08"}, "bonds_that_tie_it_to_the_surface_Å": {"La22": [2.84, 2.92, 2.96, 2.97, 2.98, 3.01, 3.03, 3.08]}, "ligands'_bonds_to_metal_atoms_Å": ["TMEDA: N97–La14 3.00, N102–La22 3.08"], "rise_from_its_starting_place_Å": 0.24, "bader_charges_e": {"La22": 2.15, "N97": -1.04, "N102": -1.04, "sum over the ligands": 0.09}, "gap_eV": {"r²SCAN+rVV10": 3.6, "HSE06-D3(BJ)": 5.07}, "band_edges_from_the_vacuum_eV": {"r²SCAN+rVV10": {"highest_filled": -6.48, "lowest_empty": -2.87}, "HSE06-D3(BJ)": {"highest_filled": -7.13, "lowest_empty": -2.06}}, "dipole_e_Å": 0.87, "positions_Å": "La14 11.23 -3.27 16.48; La22 11.25 1.11 16.44; Cl56 10.45 -1.09 14.52; Cl57 13.20 -1.11 16.45; Cl65 12.96 1.11 13.96; Cl75 10.44 3.27 14.41; Cl76 13.19 3.37 16.53; Cl77 8.32 1.14 15.92; Cl85 10.04 -1.04 17.85; Cl89 10.15 3.44 17.81; N97 12.42 -2.96 19.21; C98 11.38 -3.20 20.21; C99 13.37 -4.08 19.28; C100 13.22 -1.76 19.60; C101 12.47 -0.47 19.94; N102 12.72 0.74 19.11; C103 14.17 0.99 19.03; C104 12.14 1.86 19.87; H105 10.95 -4.19 20.05; H106 11.80 -3.17 21.23; H107 10.58 -2.47 20.14; H108 12.86 -5.01 19.05; H109 13.80 -4.15 20.29; H110 14.19 -3.93 18.57; H111 13.96 -1.59 18.81; H112 13.79 -2.05 20.49; H113 12.76 -0.20 20.97; H114 11.40 -0.63 19.95; H115 14.35 1.96 18.56; H116 14.62 0.99 20.03; H117 14.67 0.23 18.42; H118 12.59 1.92 20.88; H119 12.33 2.80 19.35; H120 11.07 1.72 19.98"}, {"state": "TMEDA", "formula": "C₆H₁₆N₂", "bader_charges_e": {"N6": -1.03}}, {"state": "the surface without its La atom and 3 Cl", "formula": "La₂₃Cl₆₉", "other_starts_relaxed_by_dft_lie_higher_by_eV": [0.01, 0.19, 0.56], "bonded_neighbours_Å": {"Cl55": "La13 2.77, La14 2.88", "Cl73": "La21 2.77, La20 2.88", "Cl63": "La17 2.80, La16 2.80", "Cl85": "La20 2.76, La16 2.98", "Cl81": "La14 2.76, La17 2.98", "La14": "Cl81 2.76, Cl54 2.85, Cl55 2.88, Cl59 2.89, Cl82 2.90, Cl56 2.90, Cl76 2.94", "La20": "Cl85 2.76, Cl61 2.85, Cl73 2.88, Cl84 2.89, Cl68 2.89, Cl70 2.90, Cl69 2.93", "La16": "9 Cl at 2.80 to 3.09"}, "gap_eV": {"r²SCAN+rVV10": 4.16, "HSE06-D3(BJ)": 5.48}, "dipole_e_Å": 0.16, "positions_Å": "La14 18.58 9.74 15.98; La16 22.20 16.32 14.21; La20 18.58 18.67 15.98; Cl55 17.50 12.23 15.02; Cl63 20.38 14.20 14.05; Cl73 17.50 16.18 15.02; Cl81 20.50 11.62 16.61; Cl85 20.50 16.79 16.61"}, {"state": "LaCl₃(TMEDA)", "formula": "LaC₆H₁₆N₂Cl₃", "bonded_neighbours_Å": {"La1": "Cl4 2.64, Cl3 2.65, Cl2 2.65, N5 2.69, N10 2.73"}, "bader_charges_e": {"La1": 2.07, "Cl2": -0.74, "Cl3": -0.73, "Cl4": -0.73, "N5": -1.08, "N10": -1.08}, "homo_lumo_gap_eV": {"r²SCAN+rVV10": 5.14, "HSE06-D3(BJ)": 6.43}, "positions_Å": "La1 8.15 8.27 10.08; Cl2 6.47 7.68 8.11; Cl3 8.25 10.84 10.71; Cl4 7.85 6.56 12.06; N5 10.73 8.12 10.84; C6 11.17 6.72 10.93; C7 10.85 8.75 12.17; C8 11.50 8.89 9.85; C9 11.35 8.33 8.45; N10 9.94 8.29 8.01; C11 9.54 9.60 7.47; C12 9.77 7.26 6.97; H13 10.65 6.24 11.75; H14 10.93 6.18 10.02; H15 12.26 6.67 11.09; H16 10.52 9.79 12.10; H17 11.89 8.72 12.52; H18 10.22 8.22 12.88; H19 12.57 8.89 10.12; H20 11.15 9.92 9.90; H21 11.96 8.92 7.76; H22 11.74 7.31 8.42; H23 8.48 9.57 7.20; H24 9.69 10.38 8.21; H25 10.13 9.84 6.57; H26 8.74 7.27 6.63; H27 10.44 7.45 6.12; H28 9.99 6.28 7.38"}, {"state": "LaCl₃", "formula": "LaCl₃", "bonded_neighbours_Å": {"La1": "Cl3 2.58, Cl4 2.58, Cl2 2.58"}, "bader_charges_e": {"La1": 2.07, "Cl4": -0.69}}]}, "run_times": ["r²SCAN+rVV10 relaxation in our DFT code, with the learned potential PET-MAD choosing the steps, 13 runs (92 to 120 atoms): 38 to 641 s each on 16 vCPUs (AMD EPYC, AMD EPYC 9755, Intel Xeon).", "r²SCAN+rVV10 single point in our DFT code, with a search for lower electronic states, 13 runs (92 to 120 atoms): 76 to 573 s each on 16 vCPUs (AMD EPYC, AMD EPYC 9755, Intel Xeon).", "search for low forms with the learned potential PET-MAD and D3(BJ), 5 runs (92 to 120 atoms): 737 to 2,035 s each on 16 vCPUs (AMD EPYC, Intel Xeon).", "search for low forms with the learned potential PET-MAD and D3(BJ) (96 atoms): 1,406 s on 32 vCPUs (AMD EPYC).", "rev-vdW-DF2 single point in our DFT code, with a search for lower electronic states, 4 runs (92 to 120 atoms): 58 to 223 s each on 16 vCPUs (AMD EPYC, AMD EPYC 9755).", "RPBE single point in our DFT code, with a search for lower electronic states, 4 runs (92 to 120 atoms): 40 to 157 s each on 16 vCPUs (AMD EPYC, AMD EPYC 9755).", "HSE06-D3(BJ) single point in our DFT code, with a search for lower electronic states, 3 runs (92 to 96 atoms): 18 to 22 s each on one H200.", "ωB97M-V single point in our DFT code, with a search for lower electronic states, 2 runs (96 to 120 atoms): 46 to 61 s each on one H100.", "HSE06-D3(BJ) single point in our DFT code, with a search for lower electronic states (120 atoms): 24 s on one H100.", "search for a molecule's low forms with the learned potential OrbMol-v2, 3 runs (4 to 28 atoms): 12 to 61 s each on 8 vCPUs (AMD EPYC, Intel Xeon).", "r²SCAN+rVV10 relaxation of a molecule in our DFT code, with the learned potential OrbMol-v2 choosing the steps, 3 runs (4 to 28 atoms): 17 to 125 s each on 16 vCPUs (AMD EPYC, Intel Xeon).", "r²SCAN+rVV10 single point of a molecule in our DFT code, with a search for lower electronic states, 2 runs (4 to 24 atoms): 38 to 62 s each on 8 vCPUs (AMD EPYC).", "rev-vdW-DF2 single point of a molecule in our DFT code, with a search for lower electronic states, 2 runs (4 to 24 atoms): 26 to 32 s each on 8 vCPUs (AMD EPYC).", "RPBE single point of a molecule in our DFT code, with a search for lower electronic states, 2 runs (4 to 24 atoms): 13 to 18 s each on 8 vCPUs (AMD EPYC).", "HSE06-D3(BJ) single point of a molecule in our DFT code, with a search for lower electronic states (24 atoms): 14 s on one H200.", "ωB97M-V single point of a molecule in our DFT code, with a search for lower electronic states (24 atoms): 26 s on one H200.", "ωB97M-V single point in our DFT code, with a search for lower electronic states, 2 runs (92 atoms): 45 to 48 s each on one H200.", "r²SCAN+rVV10 single point of a molecule in our DFT code, with a search for lower electronic states (28 atoms): 71 s on 16 vCPUs (AMD EPYC).", "rev-vdW-DF2 single point of a molecule in our DFT code, with a search for lower electronic states (28 atoms): 42 s on 16 vCPUs (AMD EPYC).", "RPBE single point of a molecule in our DFT code, with a search for lower electronic states (28 atoms): 46 s on 16 vCPUs (AMD EPYC).", "HSE06-D3(BJ) single point of a molecule in our DFT code, with a search for lower electronic states (28 atoms): 102 s on 16 vCPUs (Intel Xeon 6975P-C).", "ωB97M-V single point of a molecule in our DFT code, with a search for lower electronic states (28 atoms): 321 s on 16 vCPUs (AMD EPYC).", "HSE06-D3(BJ) single point of a molecule in our DFT code, with a search for lower electronic states (4 atoms): 31 s on 8 vCPUs (AMD EPYC).", "ωB97M-V single point of a molecule in our DFT code, with a search for lower electronic states (4 atoms): 78 s on 8 vCPUs (AMD EPYC).", "r²SCAN+rVV10 single point of the bulk crystal in our DFT code, with a search for lower electronic states (8 atoms): 7 s on 16 vCPUs (AMD EPYC).", "rev-vdW-DF2 single point of the bulk crystal in our DFT code, with a search for lower electronic states (8 atoms): 5 s on 16 vCPUs (AMD EPYC).", "RPBE single point of the bulk crystal in our DFT code, with a search for lower electronic states (8 atoms): 5 s on 16 vCPUs (AMD EPYC).", "HSE06-D3(BJ) single point of the bulk crystal in our DFT code, with a search for lower electronic states (8 atoms): 97 s on 16 vCPUs (AMD EPYC).", "ωB97M-V single point of the bulk crystal in our DFT code, with a search for lower electronic states (8 atoms): 18 s on one H200."]}